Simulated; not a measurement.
{"formula": "AgGaS2", "space_group": "I-42d", "property": "the electronic and static permittivities, Born charges and optical vibrations at Γ", "method": {"name": "the dielectric response, starting from the crystal as relaxed in PBE0", "program": "our DFT code", "run_in": "PBE0", "as_run": ["Our DFT code calculated the response to a field and the vibrations at Γ by perturbation theory in PBE0, for the relaxed crystal. The force constants come from a coarser k-mesh than usual, and are corrected by the change that r²SCAN shows between the two."], "by_quantity": ["birefringence: PBE0, of the electrons alone, at long wavelengths; in size", "refractive index: PBE0, of the electrons alone, at long wavelengths"], "in_general": "Perturbation theory gives the electronic permittivity and, except in most magnets, the Born charges. Where it can't take the ground state's functional, another stands in. Harmonic vibrations give the ions' part. Against measurements, r²SCAN's electronic permittivity was typically 5% off (HSE06's 2%), at worst 31% high or 66% low, and the top frequency 3%. Across 120 crystals, r²SCAN's static permittivity was typically 4% off below 20, and 21% above. Our DFT code gives the electrons' response and force constants. A repeat uses VASP. Our own scripts take slopes where runs give only forces or Berry phases, impose symmetry and sum rules, find the modes, and apply Gonze and Lee's formulas."}, "notes": ["Our DFT code calculated the response to a field and the vibrations at Γ by perturbation theory in PBE0, for the relaxed crystal. The force constants come from a coarser k-mesh than usual, and are corrected by the change that r²SCAN shows between the two."], "structure": {"cell": {"a": 5.766, "c": 10.441}, "sites": [["Ag", "4a", 0, 0, 0], ["Ga", "4b", 0, 0, 0.5], ["S", "8d", 0.2908, 0.25, 0.125]], "relaxed_in": "PBE0", "starting_structure": "a measured one from the Crystallography Open Database"}, "values": {"electronic_permittivity": 5.61, "static_permittivity": 8.4, "refractive_index": 2.368, "birefringence": 0.05, "lowest_optical_vibration_at_Γ_in_cm⁻¹": 40, "highest_vibration_at_Γ_without_the_longitudinal_shift_in_cm⁻¹": 364, "highest_vibration_at_Γ_with_the_longitudinal_shift_in_cm⁻¹": 397}, "notes_on_the_results": {"notes": ["Electronic permittivity ε∞, with the ions held: 5.69 in the plane of a and b and 5.45 along c, with a mean of 5.61. Well below the gap and above the vibrations, the mean gives a refractive index of 2.368, and the birefringence is 0.050, with the lower index for a field along c.", "Born charges in e, as means over directions: Ag +1.10, Ga +2.79, S −1.94 (principal values −2.74, −1.74 and −1.34).", "Static permittivity, with the ions free and the cell held: 8.40 in the plane of a and b and 8.49 along c, with a mean of 8.43. Of the 2.82 that the ions add to the mean, 0.92 comes from the vibration at 318 cm⁻¹ (kinetic energy 59% S and 41% Ga), 0.68 from that at 206 cm⁻¹ (81% S and 13% Ga) and 0.34 from that at 216 cm⁻¹ (86% S and 12% Ag). The lowest vibration that adds 0.1 or more is at 97 cm⁻¹ (45% Ag, 42% Ga and 14% S), and adds 0.14. The polar vibrations' mean frequency, weighted by what each adds and taken over inverse squares, is 219 cm⁻¹. That leaves out those under 97 cm⁻¹, which together add only 0.01.", "Optical vibrations at Γ, without the longitudinal shift, in cm⁻¹: 40* (×2), 59, 66*, 97* (×2), 159* (×2), 193, 206*, 216* (×2), 240, 291, 318* (×2), 329, 361*, 363* (×2), 364. Those marked * are infrared-active. The lowest one's kinetic energy is 83% Ag and 13% S, and the highest one's 100% S. With the field that a long polar wave brings, the highest frequency in any direction is 397 cm⁻¹, and that vibration's kinetic energy is 76% S and 24% Ga."]}, "run_times": {"this_calculation": ["Our DFT code, PBE0 DFPT Γ-point phonons with their ground state (8 atoms, 32 k-points): 12 min on 16 vCPUs (Intel Xeon).", "Our DFT code, r²SCAN DFPT Γ-point phonons with their ground state (8 atoms, 32 k-points): 8.7 min on 4 vCPUs (Intel Xeon).", "Our DFT code, r²SCAN DFPT Γ-point phonons with their ground state (8 atoms, 5×5×5 k-mesh): 94 s on 16 vCPUs (Intel Xeon).", "Our DFT code, PBE0 single point (8 atoms, 3×3×3 k-mesh): 26 s on 16 vCPUs (Intel Xeon).", "Our DFT code, PBE0 DFPT permittivity and Born charges with their ground state (8 atoms, 3×3×3 k-mesh): 3.8 min on 16 vCPUs (AMD EPYC).", "Our DFT code, PBE0 DFPT permittivity and Born charges with their ground state (8 atoms, 5×5×5 k-mesh): 5.9 min on 32 vCPUs (Intel Xeon).", "Our DFT code, r²SCAN DFPT permittivity and Born charges with their ground state (8 atoms, 3×3×3 k-mesh): 51 s on 4 vCPUs (AMD EPYC).", "Our DFT code, r²SCAN DFPT permittivity and Born charges with their ground state (8 atoms, 5×5×5 k-mesh, 6×6×6 k-mesh for the field's response in a reduced basis): 1.9 min on 16 vCPUs (Intel Xeon).", "Together these used 9.0 vCPU-hours."]}}